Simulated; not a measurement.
{"formula": "NiCo3Te8", "space_group": "R-3m", "property": "plasma frequency and Fermi velocity", "method": {"name": "r²SCAN+rVV10", "program": "The DFT code and BoltzTraP2 26.3.1", "known_error": "In our tests on 28 metals, its plasma frequencies missed the measured ones by 13% in the median and were mostly too high, most of all in the magnets Fe and FeSn, at 1.7 and 2.6 times the measured."}, "notes": ["BoltzTraP2 interpolated the bands from 580 irreducible k-points. The sums over the Fermi surface are at 300 K, without spin–orbit coupling. The plasma frequency is Drude's, unscreened. All electrons are taken to have one mean free path λ, which isn't calculated. Correlations that make electrons heavier are left out."], "structure": {"cell": {"a": 7.417, "c": 17.811}, "sites": [["Ni", "3a", 0, 0, 0], ["Co", "9e", 0.5, 0, 0], ["Te", "6c", 0, 0, 0.2564], ["Te", "18h", 0.1645, 0.8355, 0.5905]], "relaxed_in": "r²SCAN+rVV10", "starting_structure": "a calculated one from the Alexandria database"}, "values": {"plasma_frequency_eV": 3.64, "rms_fermi_velocity_1e5_m_per_s": 5.56, "resistivity_times_mean_free_path_1e-16_ohm_m2": 22.3, "lowest_plasma_frequency_eV": 2.06, "highest_plasma_frequency_eV": 4.21, "resistivity_times_mean_free_path_along_best_axis_1e-16_ohm_m2": 16.8, "resistivity_times_mean_free_path_along_worst_axis_1e-16_ohm_m2": 63.7}, "ground_state": {"method": "r²SCAN+rVV10", "program": "dft", "energy_above_hull_meV_per_atom": 34, "magnetic_order": "none"}, "notes_on_the_results": {"notes": ["The plasma frequency is 4.21 eV in the ab plane and 2.06 along c, with a root mean square of 3.64. On their own k-mesh, these sums have 0.39 states per eV and atom at the Fermi level.", "The resistivity times λ is 16.8 × 10⁻¹⁶ Ω m² in the ab plane and 63.7 along c, with a harmonic mean of 22.3."]}, "run_times": {"this_property": ["r²SCAN+rVV10 single point with band energies, 7 runs (12 atoms, 196 k-points): from 10 s (bands at 44 k-points) to 49 s (bands at 231 k-points) on 16 vCPUs (AMD EPYC), summing to 3.8 min.", "BoltzTraP2, band interpolation and Boltzmann transport, 4 runs (12 atoms): from 4 s (6 bands, 231 irreducible k-points) to 8 s (7 bands, 580 irreducible k-points) on 4 vCPUs (AMD EPYC), summing to 24 s.", "Together these used 63 vCPU-minutes."]}}